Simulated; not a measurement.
{"formula": "Ca0.25Sc0.75Cu2Si2", "space_group": "I4/mmm", "property": "random alloy", "of": {"alloy": "Ca1-xScxCu2Si2", "x": 0.75}, "method": {"name": "r²SCAN on a special quasirandom cell of 80 atoms, at 0 K and without the entropy of mixing", "program": "The DFT code, and icet 4.0 for the arrangement", "known_error": "We have no test on such alloys, and in our tests on eight alloys of two metals, the mixing energy missed the measured or fitted one by 17 meV per atom on average, and by 48 in Cu–Au."}, "notes": ["In our tests two codes' mixing energies differed by up to 1.3 meV per atom, which here would be 0.03 eV in the interaction parameter.", "Neither end member was found to have moments, and the cell was calculated without spin.", "The cell holds only 4 Ca atoms, so it is a rough stand-in for a random alloy.", "The distances are means over each shared site's 16 nearest atoms.", "The formation energy is relative to fcc Ca, hcp Sc (ferromagnetic in r²SCAN, unlike the real metal; the moments lower that metal by about 40 meV per Sc atom), fcc Cu and diamond Si."], "structure": {"cell": {"a": 3.856, "c": 9.992}, "sites": [[{"Ca": 0.25, "Sc": 0.75}, "2a", 0, 0, 0], ["Cu", "4d", 0, 0.5, 0.25], ["Si", "4e", 0, 0, 0.3851]], "relaxed_in": "r²SCAN", "starting_structure": "one between the relaxed CaCu2Si2 and ScCu2Si2, both begun in the structure of CaCu2Si2, which is a measured one from the Crystallography Open Database"}, "values": {"mixing_energy_meV_per_atom": 5.3, "interaction_parameter_eV_per_shared_site": 0.142, "formation_energy_eV_per_atom": -0.498, "density_g_per_cm3": 5.07, "volume_Å3_per_atom": 14.86, "volume_above_vegards_law_percent": -0.1, "mean_nearest_neighbour_distances_Å": {"Ca–Cu": 3.17, "Ca–Si": 3.0, "Sc–Cu": 3.15, "Sc–Si": 2.95}}, "ground_state": {"method": "r²SCAN", "program": "dft", "energy_above_hull_meV_per_atom": 5}, "notes_on_the_results": {"notes": ["The mixing energy takes the end members on the cell's own k-points, and would be 5.4 meV per atom with them on their usual meshes. In our tests on small cells of metals, the k-points left errors of up to 4 meV per atom in the mixing energy.", "The structure is the supercell's average, in CaCu2Si2's symmetry, and the atoms lie up to 0.09 Å from its sites. A learned potential took the relaxation's first steps, and DFT finished it."]}, "run_times": {"this_property": ["r²SCAN single point, 5 runs (5 atoms): from 7 s (128 k-points, spin-polarised) to 10 s (1,125 k-points) on 4 vCPUs (AMD EPYC), summing to 40 s.", "r²SCAN relaxation, 2 runs (5 atoms): 12 s (512 k-points, 6 steps) and 15 s (1,125 k-points, 5 steps) on 4 vCPUs (AMD EPYC).", "r²SCAN single point with band energies (5 atoms, 576 k-points, bands at 284 k-points): 16 s on 4 vCPUs (AMD EPYC).", "The learned potential PET-MAD, first guess at the structure, which DFT may not use (5 atoms): 14 s on 4 vCPUs (AMD EPYC).", "r²SCAN single point, 5 runs (5 atoms): from 5 s (147 k-points, spin-polarised) to 8 s (512 k-points, spin-polarised, light settings) on 4 vCPUs (AMD EPYC), summing to 34 s.", "r²SCAN single point, 3 runs: from 20 s (5 atoms, 1,920 k-points) to 4.8 min (80 atoms, 120 k-points) on 16 vCPUs (AMD EPYC), summing to 5.5 min.", "r²SCAN relaxation, 2 runs (5 atoms): 8 s (512 k-points, 6 steps) and 18 s (1,200 k-points, 4 steps) on 4 vCPUs (AMD EPYC).", "r²SCAN relaxation (80 atoms, 48 k-points, 4 steps): 3.5 min on 16 vCPUs (AMD EPYC).", "r²SCAN single point with band energies (5 atoms, 600 k-points, bands at 284 k-points): 14 s on 4 vCPUs (AMD EPYC).", "The learned potential PET-MAD, relaxations of the shaken end members, with the choice of their supercell (80 atoms): 65 s on 4 vCPUs (AMD EPYC).", "icet and the learned potential PET-MAD, search for a special quasirandom structure, and its relaxation to start DFT from (80 atoms): 39 s on 4 vCPUs (AMD EPYC).", "Together these used 2.7 vCPU-hours.", "Its runs, timed or not, include those on its pure end members."]}}